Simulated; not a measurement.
{"formula": "Ga2O3", "space_group": "C2/m", "property": "dielectric response", "method": {"name": "r²SCAN perturbation theory, at 0 K", "program": "dft", "known_error": "In our tests against measurements, in r²SCAN, electronic permittivities of main-group and closed-shell compounds were typically 4% too high (65 crystals), and static ones under 20 were 4% off (85, mostly measured at room temperature)."}, "notes": ["The indices and the reflectance, at normal incidence, hold well below the gap and above the vibrations, and the polarisability is by Clausius and Mossotti's relation. A single permittivity is a mean over directions, and the single index and the reflectance follow from the mean electronic permittivity. The principal indices are listed lowest first, and the birefringence is their spread.", "Tensors have x along a and y in the plane of a and b, and a Born tensor is that of the atom at its site's listed position, with a row for each direction of the field. An element's sites are numbered in the structure's order.", "The listed frequencies are harmonic, at Γ and transverse, with each degenerate set given once. Stability away from Γ wasn't calculated.", "The remaining notes are on the crystal's structure and ground state.", "The gap in r²SCAN is typically 20 to 30% too narrow, by our tests."], "structure": {"cell": {"a": 12.257, "b": 3.039, "c": 5.808, "beta": 103.8}, "sites": [["Ga", "4i", 0.0905, 0, 0.2948], ["Ga", "4i", 0.3413, 0, 0.1855], ["O", "4i", 0.1642, 0, 0.6091], ["O", "4i", 0.1733, 0, 0.0635], ["O", "4i", 0.4963, 0, 0.7562]], "relaxed_in": "r²SCAN", "starting_structure": "a measured one from the Crystallography Open Database"}, "values": {"static_permittivity": 10.9, "electronic_permittivity": 3.77, "ionic_permittivity": 7.17, "refractive_index": 1.94, "principal_refractive_indices": [1.923, 1.949, 1.956], "birefringence": 0.032, "reflectance_below_the_gap": 0.103, "electronic_polarisability_Å3_per_formula_unit": 6.02, "static_permittivity_tensor": [[10.2, 0, -0.6], [0, 10.4, 0], [-0.6, 0, 12.2]], "electronic_permittivity_tensor": [[3.7, 0, 0], [0, 3.83, 0], [0, 0, 3.8]], "born_charges_e": [{"site": "Ga1", "mean": 2.9, "tensor": [[2.74, 0, -0.27], [0, 2.89, 0], [-0.16, 0, 3.06]]}, {"site": "Ga2", "mean": 3.28, "tensor": [[3.25, 0, 0.32], [0, 3.44, 0], [0.18, 0, 3.14]]}, {"site": "O1", "mean": -2.02, "tensor": [[-1.47, 0, -0.06], [0, -2.11, 0], [-0.03, 0, -2.49]]}, {"site": "O2", "mean": -2.17, "tensor": [[-2.25, 0, 0.21], [0, -1.97, 0], [0.23, 0, -2.3]]}, {"site": "O3", "mean": -1.98, "tensor": [[-2.27, 0, -0.2], [0, -2.26, 0], [-0.22, 0, -1.41]]}], "infrared_active_frequencies_cm-1": [154, 209, 260, 279, 297, 357, 428, 449, 567, 659, 686, 740], "permittivity_that_each_adds": [0.05, 1.87, 0.77, 0.1, 1.14, 0.31, 1.07, 0.81, 0.66, 0.2, 0.11, 0.06], "other_optical_frequencies_cm-1": [111, 114, 145, 169, 200, 319, 346, 352, 409, 470, 474, 623, 649, 654, 761], "highest_polar_longitudinal_frequency_cm-1": 791}, "measured": ["The measured highest Raman-active phonon that isn't an LO mode is 767 cm⁻¹, at room temperature, by Raman scattering, on a single crystal (Kranert et al., Scientific Reports, 2016).", "The measured static permittivity is 10.11, along a, by terahertz transmission, on a single crystal (Gopalan et al., arXiv:2010.03107, 2020). In this crystal's measurements the axes have been renamed where needed, so that a, b and c should be those of about 12.21, 3.04 and 5.80 Å. The papers and the calculated cell may name them otherwise.", "The measured static permittivity is 10.6, along b, by terahertz ellipsometry, on a single crystal (Gopalan et al., arXiv:2010.03107, 2020). In this crystal's measurements the axes have been renamed where needed, so that a, b and c should be those of about 12.21, 3.04 and 5.80 Å. The papers and the calculated cell may name them otherwise.", "The measured static permittivity is 12.4, along c, by terahertz ellipsometry, on a single crystal (Gopalan et al., arXiv:2010.03107, 2020). In this crystal's measurements the axes have been renamed where needed, so that a, b and c should be those of about 12.21, 3.04 and 5.80 Å. The papers and the calculated cell may name them otherwise.", "The measured electronic permittivity is 3.48, along a, by spectroscopic ellipsometry, on a single crystal (Sturm et al., arXiv:1507.05401, 2015). In this crystal's measurements the axes have been renamed where needed, so that a, b and c should be those of about 12.21, 3.04 and 5.80 Å. The papers and the calculated cell may name them otherwise.", "The measured electronic permittivity is 3.63, along b, by spectroscopic ellipsometry, on a single crystal (Sturm et al., arXiv:1507.05401, 2015). In this crystal's measurements the axes have been renamed where needed, so that a, b and c should be those of about 12.21, 3.04 and 5.80 Å. The papers and the calculated cell may name them otherwise.", "The measured electronic permittivity is 3.56, along c, at 0.75 eV, by spectroscopic ellipsometry, on a single crystal (Mock et al., arXiv:1704.06711, 2017). In this crystal's measurements the axes have been renamed where needed, so that a, b and c should be those of about 12.21, 3.04 and 5.80 Å. The papers and the calculated cell may name them otherwise.", "A measured frequency includes anharmonicity, which a harmonic one leaves out, and a mode that the measurement doesn't see can lie higher.", "A static permittivity can change greatly with temperature where a phonon is soft.", "Measured: electronic permittivity 3.57 (β).", "Measured: electronic permittivity 3.7 (square of refractive index).", "Measured: highest zone-centre phonon 766.7 cm⁻¹ (β, 298 K, Ag(10), highest Raman-active mode).", "Measured: highest zone-centre phonon 767.3 cm⁻¹ (beta, monoclinic, 293 K, polarized micro-Raman).", "Measured: highest zone-centre phonon 766.7 cm⁻¹ (monoclinic beta, single crystal, 300 K, Raman scattering).", "Measured: refractive index 1.92 (at 589 nm).", "Measured: refractive index 1.84 (single crystal, at 980 nm, lower of two values).", "Measured: refractive index 1.93.", "Measured: static permittivity 10 (β, monoclinic).", "Measured: static permittivity 10 (approximate)."], "ground_state": {"method": "r²SCAN", "program": "dft", "energy_above_hull_meV_per_atom": 0, "magnetic_order": "none"}, "notes_on_the_results": {"notes": ["Of the 7.17 that the ions add to the mean permittivity, 1.87 comes from the vibration at 209 cm⁻¹ (kinetic energy 84% O and 16% Ga), 1.14 from that at 297 cm⁻¹ (92% O) and 1.07 from that at 428 cm⁻¹ (86% O and 14% Ga). The polar vibrations' mean frequency, weighted by what each adds and taken over inverse squares, is 292 cm⁻¹.", "The lowest optical vibration's kinetic energy is 90% Ga, and the highest one's 98% O.", "The structure's symmetry forbids piezoelectricity."]}, "run_times": {"this_property": ["r²SCAN DFPT Γ-point phonons, permittivity and Born charges with their ground state (10 atoms, 96 k-points, 10×10×10 k-mesh for the field's response in a reduced basis): 10 min on 16 vCPUs (AMD EPYC)."]}}